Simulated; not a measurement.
{"formula": "Cu2FeGaO4", "space_group": "P-3m1", "property": "orbital make-up of the electronic states", "method": {"name": "r²SCAN+U (U = 2.5 eV on Fe), with Löwdin's projections of the states", "program": "our DFT code", "known_error": "In our tests on eleven compounds of Cr to Ni, VASP's U, which acts on other orbitals than our DFT code's, gave the d states 1 to 9 points more of the valence edge, in one made the lowest empty state another band's, and moved the d states' centre up by up to 0.4 eV and the anion's p down by up to 0.6 in the five where those were compared, while another choice of orbitals often changes a share by 10 to 60% of itself."}, "notes": ["Our DFT code projects the states on free atoms' orbitals, made orthogonal by Löwdin's method, and our own script averages over energy, so counts and shares are approximate.", "A shell's centre is the mean energy of the middle 80% of its filled states, over all its element's atoms, and its marks are the means around their 10% and 90% points. Its count includes its share of the bonds, so a formally empty shell has one too.", "What a shell has below the lowest energy that is counted, as in the 2s bands of N, O and F, is left out, so its count can be short.", "Energies are from the valence-band top, and states are counted down to −12 eV, or −17 for Ga 4s. A shell may have gaps between its marks, so its centre is a mean and needn't be a level. Weight in a distant band can pull a mark far out, and the centre too.", "The U lowers the filled states of the shell that it acts on and raises the empty ones, so these figures depend on its size.", "The shares of the highest filled and the lowest empty state are means over any states that are degenerate with them. Those within 0.3 eV can differ, since a flatter band nearby can outweigh that state.", "The rest of the states lies in shells that aren't named, such as most elements' outer s, or in no orbital, as between the atoms. Most metals' empty p shells aren't projected on, so their neighbours' counts and shares take in part of that weight.", "The remaining notes are on the crystal's structure and ground state.", "r²SCAN binds monovalent Cu in oxides too weakly against divalent Cu and the metal, by about 0.1 eV for each Cu atom in our test against measurement. So it makes Cu₂O unstable against CuO and Cu, though the real one is stable.", "In our tests on oxides, the gap in r²SCAN with a U missed measured ones by 0.5 eV on average, and was about as often too wide as too narrow.", "r²SCAN+U can choose the wrong magnetic order, or give one to a crystal that really has none."], "values": {"filled_shells": {"Cu 3d": {"electrons_per_atom": 9.6, "centre_eV": -1.55, "lower_mark_eV": -3.5, "upper_mark_eV": -0.7}, "Fe 3d": {"electrons_per_atom": 5.7, "centre_eV": -6.86, "lower_mark_eV": -8.5, "upper_mark_eV": -2.9}, "Ga 4s": {"electrons_per_atom": 0.5, "centre_eV": -7.62, "lower_mark_eV": -8.2, "upper_mark_eV": -4.2}, "Ga 4p": {"electrons_per_atom": 0.8, "centre_eV": -5.58, "lower_mark_eV": -7.2, "upper_mark_eV": -2.9}, "O 2p": {"electrons_per_atom": 5.1, "centre_eV": -4.74, "lower_mark_eV": -7.5, "upper_mark_eV": -2.0}}, "shares_within_0.3_eV_of_the_valence_band_top_percent": {"Cu 3d": 71, "O 2p": 15, "Fe 3d": 2, "the rest": 11}, "shares_within_0.3_eV_of_the_conduction_band_bottom_percent": {"Fe 3d": 87, "O 2p": 6, "Cu 3d": 2, "the rest": 4}, "shares_of_the_highest_filled_state_percent": {"Cu 3d": 68, "O 2p": 20, "Fe 3d": 3, "the rest": 10}, "shares_of_the_lowest_empty_state_percent": {"Fe 3d": 85, "O 2p": 5, "Cu 3d": 3, "the rest": 6}}, "structure": {"cell": {"a": 3, "c": 11.439}, "sites": [["Cu", "2d", "1/3", "2/3", 0.2511], ["Fe", "1a", 0, 0, 0], ["Ga", "1b", 0, 0, 0.5], ["O", "2d", "1/3", "2/3", 0.0915], ["O", "2d", "1/3", "2/3", 0.4129]], "relaxed_in": "r²SCAN+U (U = 2.5 eV on Fe)", "starting_structure": "a calculated one from the Open Quantum Materials Database"}, "ground_state": {"method": "r²SCAN+U", "program": "our DFT code", "energy_above_hull_meV_per_atom": 9, "magnetic_order": "antiferromagnetic"}, "run_times": {"this_property": ["Our DFT code, r²SCAN+U single point with density of states (32 atoms, 90 k-points, 570-point k-mesh for the density of states, spin-polarised): 4.7 min on 16 vCPUs (AMD EPYC)."]}}